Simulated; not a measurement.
{"series": "S adatoms on faces of Ir", "what_changes": "the face", "about": "These values are gathered from the members' own records, and the series may have further members that aren't given here. A pair of members is compared in the methods that have both. The methods disagree on it if two put it in opposite orders, each by more than any stated margin, and it's otherwise too close to tell if one is within that margin. Signs are counted likewise. A percentage is null where the mean size is within the margin. Agreement between methods doesn't show that they're right.", "quantities": [{"quantity": "barrier for hopping, in the easiest direction, in eV", "methods_and_checks": ["Plane-wave PAW in the DFT code. Sites and paths were searched on a learned potential that was corrected to each member's first method, and were converged in every semilocal one, while any hybrid's values are single points. A barrier for hopping is the highest saddle on the lowest route that was found from the adatom's lowest site to a copy of it, less that site's energy. On flat faces, mostly of metals, r²SCAN+rVV10's barriers have a median error of 26% against 87 measurements, which misses our mark of 20%."], "members": [{"member": "Ir(100)", "r²SCAN+rVV10": 0.951, "PBEsol": 1.01, "RPBE": 0.806}, {"member": "Ir(110)", "note": "Its own record lists a doubt.", "PBEsol": 0.288, "r²SCAN+rVV10": 0.254, "RPBE": 0.294}, {"member": "Ir(111)", "r²SCAN+rVV10": 0.711, "PBEsol": 0.686, "RPBE": 0.642}], "agreement": {"margin": 0.02, "all methods": {"on_each_member's_sign": {"agree": 3, "disagree": 0}, "on_each_pair's_order": {"agree": 3, "disagree": 0}}, "PBEsol against r²SCAN+rVV10": {"on_each_member's_sign": {"agree": 3, "disagree": 0}, "on_each_pair's_order": {"agree": 3, "disagree": 0}, "mean_difference": 0.0227, "mean_absolute_difference_as_percent_of_the_mean_size": 6.2, "mean_absolute_difference_in_changes_between_members_as_percent_of_their_mean_size": 12.1}, "RPBE against r²SCAN+rVV10": {"on_each_member's_sign": {"agree": 3, "disagree": 0}, "on_each_pair's_order": {"agree": 3, "disagree": 0}, "mean_difference": -0.058, "mean_absolute_difference_as_percent_of_the_mean_size": 13.3, "mean_absolute_difference_in_changes_between_members_as_percent_of_their_mean_size": 26.5}}}, {"quantity": "adsorption energy, in eV", "methods_and_checks": ["Plane-wave PAW in the DFT code. Sites and paths were searched on a learned potential that was corrected to each member's first method, and were converged in every semilocal one, while any hybrid's values are single points. An adsorption energy is from the clean slab and the free atom, and is negative where the atom binds. Against 26 measured adsorption energies of metal atoms, nearly all on metals, r²SCAN+rVV10's median error is 26% (0.53 eV; always guessing the measured median gives 15%), and it binds too strongly in 21. That misses our mark of 10%."], "members": [{"member": "Ir(100)", "r²SCAN+rVV10": -6.249, "PBEsol": -6.529, "RPBE": -5.39}, {"member": "Ir(110)", "note": "Its own record lists a doubt.", "PBEsol": -5.879, "r²SCAN+rVV10": -5.554, "RPBE": -4.89}, {"member": "Ir(111)", "r²SCAN+rVV10": -5.569, "PBEsol": -5.836, "RPBE": -4.836}], "agreement": {"margin": 0.02, "all methods": {"on_each_member's_sign": {"agree": 3, "disagree": 0}, "on_each_pair's_order": {"agree": 2, "disagree": 0, "too_close_to_tell": 1}}, "PBEsol against r²SCAN+rVV10": {"on_each_member's_sign": {"agree": 3, "disagree": 0}, "on_each_pair's_order": {"agree": 2, "disagree": 0, "too_close_to_tell": 1}, "mean_difference": -0.291, "mean_absolute_difference_as_percent_of_the_mean_size": 5.0, "mean_absolute_difference_in_changes_between_members_as_percent_of_their_mean_size": 8.3}, "RPBE against r²SCAN+rVV10": {"on_each_member's_sign": {"agree": 3, "disagree": 0}, "on_each_pair's_order": {"agree": 2, "disagree": 0, "too_close_to_tell": 1}, "mean_difference": 0.752, "mean_absolute_difference_as_percent_of_the_mean_size": 13.0, "mean_absolute_difference_in_changes_between_members_as_percent_of_their_mean_size": 28.1}}}]}